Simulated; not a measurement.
{"formula": "C3H12N12O3", "space_group": "P-1", "property": "orbital make-up of the electronic states", "method": {"name": "r²SCAN+rVV10, with Löwdin's projections of the states", "program": "our DFT code", "known_error": "In our tests on 61 crystals, our DFT code and VASP agreed within 0.05 eV on a centre and 1 point on a share nine times in ten, but another choice of orbitals often changes a share by 10 to 60% of itself, and typically moves a centre by 0.1 eV, or by 0.3 for an early metal's d and 0.7 for a metal's p."}, "notes": ["Our DFT code projects the states on free atoms' orbitals, made orthogonal by Löwdin's method, and our own script averages over energy, so counts and shares are approximate.", "A shell's centre is the mean energy of the middle 80% of its filled states, over all its element's atoms, and its marks are the means around their 10% and 90% points. Its count includes its share of the bonds, so a formally empty shell has one too.", "What a shell has below the lowest energy that is counted, as in the 2s bands of N, O and F, is left out, so its count can be short.", "Energies are from the valence-band top, and states are counted down to −12 eV. A shell may have gaps between its marks, so its centre is a mean and needn't be a level. Weight in a distant band can pull a mark far out, and the centre too.", "The shares of the highest filled and the lowest empty state are means over any states that are degenerate with them. Those within 0.3 eV can differ, since a flatter band nearby can outweigh that state.", "The rest of the states lies in shells that aren't named, such as most elements' outer s, or in no orbital, as between the atoms.", "The remaining notes are on the crystal's structure and ground state.", "In a crystal of molecules, the gap in r²SCAN+rVV10 was typically 35 to 45% narrower than by G₀W₀ in our tests."], "structure": {"cell": {"a": 6.704, "b": 7.78, "c": 10.462, "alpha": 105.24, "beta": 97.61, "gamma": 98.4}, "sites": [["C", "2i", 0.0285, -0.0048, 0.1814], ["C", "2i", 0.263, 0.1207, 0.5192], ["C", "2i", 0.2618, 0.5313, 0.66], ["H", "2i", 0.0663, 0.2437, 0.7804], ["H", "2i", 0.1788, 0.8657, 0.8769], ["H", "2i", 0.1749, -0.0124, 0.5095], ["H", "2i", 0.1897, 0.3803, 0.2177], ["H", "2i", 0.2091, 0.285, 0.0592], ["H", "2i", 0.2673, 0.7104, 0.162], ["H", "2i", 0.2789, 0.7766, 0.328], ["H", "2i", 0.3312, 0.1053, 0.2008], ["H", "2i", 0.3583, 0.1753, 0.6185], ["H", "2i", 0.3522, 0.1161, 0.4392], ["H", "2i", 0.3879, 0.0004, 0.7572], ["H", "2i", 0.4334, 0.1457, 0.9095], ["O", "2i", 0.1096, 0.2328, 0.5064], ["O", "2i", 0.2691, 0.5213, 0.9844], ["O", "2i", 0.4093, 0.7354, 0.9075], ["N", "2i", 0.0584, 0.853, 0.2246], ["N", "2i", 0.1618, 0.9837, 0.8566], ["N", "2i", 0.1379, 0.2696, 0.1364], ["N", "2i", 0.1845, 0.1173, 0.1726], ["N", "2i", 0.2007, 0.4086, 0.5359], ["N", "2i", 0.229, 0.4703, 0.7667], ["N", "2i", 0.2342, 0.4869, 0.4397], ["N", "2i", 0.2572, 0.8153, 0.2422], ["N", "2i", 0.3056, 0.5799, 0.8885], ["N", "2i", 0.326, 0.0875, 0.8245], ["N", "2i", 0.314, 0.6544, 0.5024], ["N", "2i", 0.3358, 0.6886, 0.6381]], "relaxed_in": "r²SCAN+rVV10", "starting_structure": "a measured one from the Crystallography Open Database"}, "values": {"filled_shells": {"C 2p": {"electrons_per_atom": 2.2, "centre_eV": -5.6, "lower_mark_eV": -9.6, "upper_mark_eV": -2.5}, "H 1s": {"electrons_per_atom": 0.5, "centre_eV": -6.28, "lower_mark_eV": -9.4, "upper_mark_eV": -1.8}, "O 2p": {"electrons_per_atom": 4.3, "centre_eV": -3.45, "lower_mark_eV": -8.2, "upper_mark_eV": -0.6}, "N 2p": {"electrons_per_atom": 3.3, "centre_eV": -4.54, "lower_mark_eV": -9.1, "upper_mark_eV": -0.3}}, "shares_within_0.3_eV_of_the_valence_band_top_percent": {"N 2p": 77, "O 2p": 14, "H 1s": 3, "C 2p": 2, "the rest": 4}, "shares_within_0.3_eV_of_the_conduction_band_bottom_percent": {"N 2p": 53, "O 2p": 34, "C 2p": 9, "H 1s": 1, "the rest": 3}, "shares_of_the_highest_filled_state_percent": {"N 2p": 77, "O 2p": 15, "H 1s": 2, "C 2p": 2, "the rest": 3}, "shares_of_the_lowest_empty_state_percent": {"N 2p": 53, "O 2p": 33, "C 2p": 9, "H 1s": 1, "the rest": 4}}, "ground_state": {"method": "r²SCAN+rVV10", "program": "our DFT code", "energy_above_hull_meV_per_atom": 450, "magnetic_order": "none"}, "notes_on_the_results": {"notes": ["The remaining notes are on the crystal's structure and ground state.", "Its volume ends 7% smaller than in the measured structure from which it began. The calculation leaves out thermal and zero-point expansion.", "Another structure of this formula, a measured one (COD 7051677) in space group P-1 too, made of separate CH₆ON₃, C₂N₁₀ and H₂O groups, lies 233 meV per atom below the crystal."]}, "run_times": {"this_property": ["Our DFT code, r²SCAN+rVV10 single point with density of states (60 atoms, 48 k-points, 432-point k-mesh for the density of states): 2.4 min on 16 vCPUs (AMD EPYC)."]}}